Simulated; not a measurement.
{"title": "Diffusion of Al through RuTi, by Ru vacancies", "series": ["Al in intermetallic compounds, on a host atom's site", "Guests in RuTi, on the Ru site"], "method": "Plane-wave PAW DFT in our DFT code, in a neutral periodic cell of the ideal crystal, of fixed size, at 0 K, with no zero-point energy or spin–orbit coupling. The learned potential PET-OMat-S 1.0 proposed starting structures, and gives none of the values. r²SCAN relaxed them with quicker settings: a 2×2×2 k-mesh, a smearing of 0.2 eV, coarser grids, larger cores for a host's late metals, and plane waves that fade out around 390 eV. r²SCAN's energies are single points at those structures, on a 5×5×5 mesh (interpolated from a coarser one) with that cutoff at 450 eV and a search for lower electronic and magnetic states, and are extrapolated from a smearing of 0.1 eV to none. PBEsol, RPBE and optB86b-vdW gave single points on the coarse mesh, with spin only where r²SCAN has moments and with those structures stretched to each one's own lattice, and take r²SCAN's correction for the mesh.", "search": "The potential found 9 forms and tried 55 paths between them. r²SCAN then made 12 relaxations, screened the saddles that could matter by single points, and made 8 climbing-image elastic bands, from bent starts. No saddle's vibrations were calculated. The search allows one vacancy, within 5.6 Å of the guest, and at most one host atom on a wrong site, so it leaves out clusters of vacancies. This is diffusion through the perfect lattice, while in a real film grain boundaries are often much faster.", "definitions": "The migration barrier is the highest saddle of the lowest path found on which the guest can travel without end, over the defect's lowest form. The pair has to travel as a whole, so the vacancy must also get round the guest, or leave it and come back. A binding energy is positive where the two attract. The activation energies are the highest saddle over the lone guest on its site, with and without the cost of making the vacancy, and hold at low temperature while few guests are paired. But where a vacancy costs less than the binding energy, most guests on these sites are paired in equilibrium, so the one with equilibrium vacancies counts from the pair, and equals the migration barrier. Clusters aren't allowed for. A guest that prefers another sort of site has to pay that difference too. A removed host atom goes to a reservoir at either of two limits. Each is where the host meets that pure element (hexagonal close-packed Ru; hexagonal close-packed Ti) or, if that comes first, where the other element's vacancies cost nothing. Each method has its own limits, which are named as in r²SCAN. These are outer bounds, which ignore antisites, the host's other compounds and any that the guest would form. A relaxation volume is by how much the defect would swell a free crystal, and directions are on the conventional cell's three axes.", "known_errors": "Against measurements, the main method's activation energies with equilibrium vacancies, taken at a pure element's chemical potential or midway between the two and not at these records' narrower limits, were 51% off on average (2.25 eV, and at worst 101% too high, for Mo in MoSi₂) for 10 cases in TiC, ZrC, NbC, NiAl, MoSi₂, TiSi₂, CoSi₂ and TiN, and 9 were too high. That misses our mark for the values. The other functionals erred alike. The cell's size and the search's limits explain a part. The rest, which wasn't tested, is probably that real samples are off stoichiometry, and diffuse by clusters of defects or along boundaries. So diffusion in a real film may be many decades faster. The barrier wasn't checked apart from the other terms. In tests, a final mesh 1.6 times as dense moved 9 barriers by 0.01 eV on average (0.4% of their size, and 0.03 eV at most), and 21 vacancies' formation energies by 0.03 eV on average (1.4% of their size, and 0.13 eV at most). Cells of twice the size moved 14 barriers by 0.09 eV on average (3.0% of their size, and 0.39 eV at most), and 12 vacancies' formation energies by 0.07 eV on average (2.3% of their size, and 0.29 eV at most). VASP in our DFT code's place moved 7 barriers by 0.01 eV on average (0.3% of their size, and 0.02 eV at most), and 4 vacancies' formation energies by 0.01 eV on average (0.3% of their size, and 0.02 eV at most). The search can miss a lower path or form. Of 53 routes that a test searched again, twice as hard and with other potentials, 4 ended with a saddle or a resting form over 0.1 eV lower, and 2 with one that much higher, by up to 23% of the barrier. Binding energies are less sure in proportion. The denser mesh moved 7 of them by 0.03 eV on average (9% of their size, and 0.06 eV at most), and the larger cells moved 10 by 0.04 eV (10%, and 0.14 eV at most).", "doubts": ["Some of these results are doubtful; see the notes after them."], "host": {"name": "RuTi", "structure": "CsCl type", "space_group": "Pm-3m (221)", "r²SCAN lattice constants, Å": [3.066, 3.066, 3.066], "r²SCAN bulk modulus, GPa": 229, "supercell": "108 sites, at least 13.01 Å from their images", "formation energy, eV per atom": {"r²SCAN": -0.85, "PBEsol": -0.75, "RPBE": -0.74, "optB86b-vdW": -0.76}, "r²SCAN mean Bader charges, e": {"Ru": -1.45, "Ti": 1.45}, "r²SCAN chemical potentials, in eV from the pure elements'": {"Ru-rich": {"Ru": 0.0, "Ti": -1.7}, "Ti-rich": {"Ru": -1.7, "Ti": 0.0}}}, "values": {"migration barrier, eV": {"r²SCAN": 4.38, "PBEsol": 4.2, "RPBE": 3.97, "optB86b-vdW": 4.08}, "vacancy's formation energy, eV": {"against pure Ru": {"r²SCAN": 2.89, "PBEsol": 2.72, "RPBE": 2.51, "optB86b-vdW": 2.67}, "Ru-rich": {"r²SCAN": 2.89, "PBEsol": 2.72, "RPBE": 2.51, "optB86b-vdW": 2.67}, "Ti-rich": {"r²SCAN": 1.19, "PBEsol": 1.21, "RPBE": 1.03, "optB86b-vdW": 1.14}}, "activation energy with equilibrium vacancies, eV": {"Ru-rich": {"r²SCAN": 7.19, "PBEsol": 6.89, "RPBE": 6.45, "optB86b-vdW": 6.73}, "Ti-rich": {"r²SCAN": 5.49, "PBEsol": 5.38, "RPBE": 4.96, "optB86b-vdW": 5.2}}, "binding energy of the lowest pair, eV": {"r²SCAN": 0.08, "PBEsol": 0.02, "RPBE": 0.03, "optB86b-vdW": 0.02}, "activation energy at a fixed concentration of vacancies, eV": {"r²SCAN": 4.3, "PBEsol": 4.18, "RPBE": 3.94, "optB86b-vdW": 4.06}, "r²SCAN binding energy of a pair 5.31 Å apart, eV": 0.08, "the path's highest hop that moves the guest": {"in which": "the guest moves 2.59 Å", "its top over the lowest pair, eV": {"r²SCAN": 2.59, "PBEsol": 2.41, "RPBE": 2.3, "optB86b-vdW": 2.25}}, "directions": "That barrier is for travel in all three dimensions.", "agreement": "r²SCAN, PBEsol, RPBE and optB86b-vdW put the migration barrier from 3.97 to 4.38 eV, a spread of 9% of r²SCAN's value."}, "rates": {"about": "Each is log₁₀ of a rate in s⁻¹, as ν exp(−E/kT) with that functional's energy. ν is 4.6 THz, the frequency in a sine-shaped well of the limiting hop's r²SCAN height, length and mass. That leaves out the entropy and the number of equivalent hops, which can add two or more decades, and an error of 0.1 eV is 0.75 decades at 400 °C.", "one pair's passages over the highest saddle": {"100 °C": {"r²SCAN": -46.5, "PBEsol": -44.1, "RPBE": -41.0, "optB86b-vdW": -42.4}, "400 °C": {"r²SCAN": -20.1, "PBEsol": -18.8, "RPBE": -17.1, "optB86b-vdW": -17.8}, "800 °C": {"r²SCAN": -7.9, "PBEsol": -7.1, "RPBE": -6.0, "optB86b-vdW": -6.5}}}, "the lowest form, in r²SCAN": {"form": "The guest is on a site of Ru, 0.04 Å from its centre. Empty site: Ru (5.3 Å from the guest).", "guest's nearest atoms' distances, Å": {"Ti": [2.69, 2.69, 2.69, 2.72, 2.72, 2.72, 2.73, 2.74], "Ru": [3.01, 3.01, 3.01, 3.05, 3.05, 3.05]}, "guest's Bader charge, e": 0.13, "guest's Bader volume, Å³": 13.6, "guest's moment, μB": 0.0, "relaxation volume, Å³": -1.2, "atoms around the guest (x y z from it, Å)": "Ti -1.54 1.54 -1.58; Ti 1.58 1.54 1.54; Ti -1.54 -1.58 1.54; Ti 1.58 -1.58 1.54; Ti 1.58 1.54 -1.58; Ti -1.54 -1.58 -1.58; Ti 1.58 -1.58 -1.58; Ti -1.58 1.59 1.58; Ru 0.02 -0.02 3.01; Ru -3.01 -0.02 -0.02; Ru 0.02 3.01 -0.02; Ru 0.02 -0.02 -3.05; Ru 0.02 -3.05 -0.02; Ru 3.05 -0.02 -0.02"}, "the highest saddle, in r²SCAN": {"on a hop in which": "an atom of Ru moves 3.09 Å", "that atom's nearest atoms' distances, Å": {"Ti": [2.33, 2.33, 2.34, 2.34]}, "guest's nearest atoms' distances, Å": {"Ti": [2.68, 2.68, 2.7, 2.7, 2.72, 2.72, 2.74, 2.74], "Ru": [2.97, 2.98, 3.06, 3.06, 3.06, 3.43]}, "guest's Bader charge, e": -0.1, "guest's Bader volume, Å³": 15.0, "guest's moment, μB": 0.0, "relaxation volume, Å³": 4.0, "atoms around the guest (x y z from it, Å)": "Ti -1.53 -1.58 -1.54; Ti -1.53 1.58 -1.54; Ti 1.61 -1.56 -1.50; Ti 1.61 1.57 -1.50; Ti 1.52 -1.51 1.67; Ti 1.53 1.51 1.67; Ti -1.52 -1.71 1.50; Ti -1.52 1.71 1.50; Ru 0.04 0.00 -2.97; Ru -2.98 0.00 0.04; Ru 3.06 0.00 0.07; Ru 0.05 -3.06 0.04; Ru 0.05 3.06 0.04; Ru -1.50 -0.01 3.09"}, "path": {"about": "Energies here are r²SCAN's with the quicker settings, over form A, which is the lowest with the final ones. These hops can be repeated without end, and each round advances the guest by 2.17 Å along [1 0 -1] on average.", "forms": {"A": {"energy, eV": 0.0, "form": "The guest is on a site of Ru, 0.04 Å from its centre. Empty site: Ru (5.3 Å from the guest)."}, "B": {"energy, eV": 0.04, "form": "The guest is on a site of Ru, 0.02 Å from its centre. Empty site: Ru (4.3 Å from the guest)."}, "C": {"energy, eV": 0.14, "form": "The guest is on a site of Ru, 0.05 Å from its centre. Empty site: Ru (3.1 Å from the guest)."}, "D": {"energy, eV": 2.15, "form": "The guest is on a site of Ru, 0.09 Å from its centre. Empty or shared sites: Ti (2.6 Å from the guest), Ru (3.1 Å from the guest). An atom of Ti (2.7 Å from the guest) lies off the sites, 2.61 Å from an atom of Ti."}, "E": {"energy, eV": 1.36, "form": "The guest is on a site of Ti, 0.07 Å from its centre. Empty or shared site: Ru (2.7 Å from the guest). An atom of Ti (2.7 Å from the guest) stands on a site of Ru."}}, "hops": [{"from": "B", "to": "C", "in which": "an atom of Ru moves 3.09 Å", "top, eV": 4.37}, {"from": "C", "to": "D", "in which": "an atom of Ti moves 1.71 Å", "top, eV": 2.16}, {"from": "D", "to": "E", "in which": "the guest moves 2.59 Å", "top, eV": 2.79}, {"from": "E", "to": "E", "in which": "an atom of Ti moves 3.2 Å", "top, eV": 3.28}, {"from": "E", "to": "D", "in which": "the guest moves 2.59 Å", "top, eV": 2.79}, {"from": "D", "to": "C", "in which": "an atom of Ti moves 1.71 Å", "top, eV": 2.16}, {"from": "C", "to": "B", "in which": "an atom of Ru moves 3.09 Å", "top, eV": 4.37}]}, "notes_on_the_results": {"doubts": ["The final run for another saddle fell 0.18 eV into another electronic or magnetic state, and the atoms weren't relaxed again.", "A host atom's hop limits the path, and atoms can take wrong sites well under its top. Cycles with two host atoms on wrong sites weren't tried, so the barrier is an upper bound."]}, "run_times": ["r²SCAN relaxation of the perfect supercell, in our DFT code (108 atoms): 68 s on 16 vCPUs (AMD EPYC).", "r²SCAN single points at the full cutoff, on the fine mesh with a search for lower electronic states, and on the coarse mesh, in our DFT code, 7 runs (107 to 108 atoms): 961 to 2,417 s each on 16 vCPUs (AMD EPYC, Intel Xeon).", "single points in PBEsol, RPBE, optB86b-vdW, in our DFT code, 4 runs (107 to 108 atoms): 183 to 2,142 s each on 8 vCPUs (AMD EPYC).", "relaxations of a reference crystal or molecule in each functional, in our DFT code, 8 runs (2 to 4 atoms): 5 to 13 s each on 8 vCPUs (AMD EPYC).", "a search for forms and paths with the learned potential PET-OMat-S 1.0, which only proposes structures (107 atoms): 718 s on 8 vCPUs (AMD EPYC).", "a stretch of the search for the lowest path, which is many r²SCAN relaxations and elastic bands, in our DFT code, 3 runs (107 atoms): 4 to 3,569 s each on 16 vCPUs (AMD EPYC, Intel Xeon).", "a search for single sites' forms with the learned potential PET-OMat-S 1.0, which only proposes structures, 2 runs (107 to 108 atoms): 54 to 382 s each on 4 vCPUs (AMD EPYC).", "r²SCAN relaxations of one site, in our DFT code, 2 runs (107 to 108 atoms): 60 to 125 s each on 8 vCPUs (AMD EPYC)."]}